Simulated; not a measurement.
{"formula": "BaLaBi2S6", "space_group": "P2_1/c", "property": "surface energy and band edges", "of": {"face": "(0 1 0)", "terminations": ["2 S, with LaBi at 0.66 Å beneath it as cut", "BaS, with BaS at 1.18 Å beneath it as cut"]}, "method": {"name": "r²SCAN+rVV10 on a slab, with HSE06 for the band edges that are marked so", "program": "dft", "known_error": "In our tests on ten faces, ionisation energies were on average 0.4 eV off in HSE06 and 0.8 in r²SCAN, and up to 1.1 and 1.7 too low (MgO), and seven faces' affinities 0.3 and 0.4 eV off on average, and up to 0.9 and 1.2; the surface energy is untested."}, "notes": ["The cut breaks 10.1 Ba–S (3.16 to 3.58 Å), 5.8 La–S (2.92 to 3.21 Å) and 1.4 Bi–S (2.58 Å) bonds per nm², for the two new faces together.", "The slab's two sides differ, so its energy and stress are their means, and any pair of numbers is in the order of the terminations.", "The slab is bare and stoichiometric. A learned potential (PET-OMat) chose its cut and starting positions, from which r²SCAN+rVV10 relaxed it, with its middle held. A reconstruction may have been missed.", "The remaining notes are on the crystal's structure and ground state.", "Without spin–orbit coupling, the gap in r²SCAN+rVV10 of a compound of Pb, Bi or Po can be far wider than the real one, as it is in PbTe and Bi₂Te₃.", "With spin–orbit coupling a gap in r²SCAN+rVV10 is usually too narrow, so it needn't be nearer the real one than the gap without."], "caution": "Some of these results are doubtful; see the notes after them.", "values": {"mean_surface_energy_J_per_m2": 0.73, "ionisation_energy_eV": [4.99, 4.05], "electron_affinity_eV": [4.08, 3.14], "ionisation_energy_hse06_eV": [5.27, 4.35], "electron_affinity_hse06_eV": [3.94, 3.02], "mean_tensile_surface_stress_averaged_over_directions_N_per_m": 0.1, "outer_atoms_move_out_from_slab_middle_A": [{"S": -0.07}, {"Ba": -0.34, "S": 0.18}]}, "structure": {"cell": {"a": 4.195, "b": 14.813, "c": 16.474, "beta": 92.64}, "sites": [["Ba", "4e", 0.2454, 0.2116, 0.3301], ["La", "4e", 0.2045, 0.1265, 0.5938], ["Bi", "4e", 0.2387, 0.6265, 0.47], ["Bi", "4e", 0.2597, 0.5207, 0.7003], ["S", "4e", 0.1811, 0.5383, 0.2029], ["S", "4e", 0.205, 0.084, 0.9104], ["S", "4e", 0.2504, 0.1689, 0.1311], ["S", "4e", 0.266, 0.7086, 0.0201], ["S", "4e", 0.2759, 0.6731, 0.7812], ["S", "4e", 0.3411, 0.0123, 0.4495]], "relaxed_in": "r²SCAN+rVV10", "starting_structure": "a calculated one from the Materials Project", "slab": {"atoms": 80, "thickness_A": 29.6, "surface_cell": {"a": 4.2, "b": 16.47, "gamma": 87.4}}}, "ground_state": {"method": "r²SCAN+rVV10", "program": "dft", "energy_above_hull_meV_per_atom": 0, "magnetic_order": "none"}, "notes_on_the_results": {"notes": ["The values leave out spin–orbit coupling, which takes the crystal's gap from 0.91 to 0.61 eV, and can move both band edges.", "Another cut of this face, which the learned potential puts about as low or lower, wasn't calculated to the end or failed a check.", "The remaining notes are on the crystal's structure and ground state.", "The ground state's band edges weren't searched for again with spin–orbit coupling, so its gap with that may be too wide."]}, "run_times": {"this_property": ["The learned potential PET-OMat, first guess at the structure, which DFT may not use (40 atoms): 14 s on 4 vCPUs (AMD EPYC).", "The learned potential PET-OMat, screening and relaxations of candidate slabs, 3 runs (at most 128 atoms): from 61 s (1 face) to 5.9 min (11 faces) on 16 vCPUs (AMD EPYC), summing to 8.5 min.", "r²SCAN+rVV10 single point, 20 runs: from 11 s (40 atoms, 4 k-points, cell with vacuum) to 7.6 min (80 atoms, 52 k-points, cell with vacuum) on 16 vCPUs, summing to 33 min.", "r²SCAN+rVV10 relaxation in a fixed cell, 10 runs (cell with vacuum): from 50 s (40 atoms, 6 k-points, 8 steps) to 4.6 min (80 atoms, 27 k-points, 7 steps) on 16 vCPUs, summing to 22 min.", "r²SCAN+rVV10 single point with band energies, 4 runs: from 12 s (40 atoms, 24 k-points, bands at 1 k-point) to 4.8 min (80 atoms, 14 k-points, bands at 26 k-points, cell with vacuum) on 16 vCPUs (Intel Xeon), summing to 12 min.", "HSE06 single point with band energies (40 atoms, 6 k-points, bands at 4 k-points): 38 s on 32 vCPUs (Intel Xeon).", "HSE06 single point, 4 runs (40 atoms, cell with vacuum): from 2.0 min (4 k-points) to 3.6 min (10 k-points) on 16 vCPUs (Intel Xeon), summing to 11 min.", "Together these used 23 vCPU-hours.", "These runs were for 5 cuts of its faces together."]}}